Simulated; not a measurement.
{"formula": "Ba2PdZn6Al", "space_group": "R-3m", "property": "electric field gradients and quadrupole couplings", "method": {"name": "r²SCAN", "program": "our DFT code", "known_error": "In our tests on 74 crystals, 83 quadrupole couplings of various elements lay typically 10% from the measured ones, and within 25% four times in five, though small ones can be far off."}, "notes": ["The gradients are for atoms at rest. Vzz is the tensor's principal value of largest size. A coupling is the size of eQVzz/h, for the isotope's tabulated quadrupole moment Q (Stone, IAEA, INDC(NDS)-0833, 2021).", "The gradient at Pd is what is left of large parts that cancel. In our repeats of gradients over 0.3 × 10²¹ V/m² that passed our other checks, our DFT code's and VASP's sizes differed by over a quarter at 3 of 36 sites of Pd and 12 of 55 of Pt."], "caution": "Some of these results are doubtful; see the notes after them.", "structure": {"cell": {"a": 6.64, "c": 17.684}, "sites": [["Ba", "6c", 0, 0, 0.2061], ["Pd", "3a", 0, 0, 0], ["Zn", "18h", 0.1319, 0.8681, 0.6204], ["Al", "3b", 0, 0, 0.5]], "relaxed_in": "r²SCAN", "starting_structure": "a calculated one from the Alexandria database"}, "values": {"sites": {"Ba": {"Vzz_1e21_V_per_m2": -7.72, "asymmetry": 0.0, "isotope": "137Ba", "quadrupole_coupling_size_MHz": 44.0, "highest_NQR_line_MHz": 22.0}, "Pd": {"Vzz_1e21_V_per_m2": 2.33, "asymmetry": 0.0, "isotope": "105Pd", "quadrupole_coupling_size_MHz": 37.2, "highest_NQR_line_MHz": 11.2}, "Zn": {"Vzz_1e21_V_per_m2": -6.78, "asymmetry": 0.02, "isotope": "67Zn", "quadrupole_coupling_size_MHz": 20.0, "highest_NQR_line_MHz": 6.0}, "Al": {"Vzz_1e21_V_per_m2": 0.88, "asymmetry": 0.0, "Vzz_axis": "along c", "isotope": "27Al", "quadrupole_coupling_size_MHz": 3.13, "highest_NQR_line_MHz": 0.939}}}, "ground_state": {"method": "r²SCAN", "program": "our DFT code", "energy_above_hull_meV_per_atom": 75, "magnetic_order": "none"}, "notes_on_the_results": {"notes": ["By Löwdin's projections, Al's p orbital along the axis of Vzz holds 1.05 electrons, and the two across it 1.08 each on average. These counts move charge from anions to cations, so they compare only between sites with like neighbours, and to about 0.03 electron. In our tests an imbalance of under 0.2 electron followed the gradient poorly.", "At Ba, Pd and Zn, a coarser mesh of k-points may change the gradient by up to a quarter, or by 0.04 × 10²¹ V/m² where it is small."]}, "run_times": {"this_property": ["Our DFT code, r²SCAN single point with electric field gradients, 2 runs (10 atoms): 11 s (1,024 k-points) and 32 s (2,000 k-points) on 16 vCPUs (Intel Xeon).", "Our DFT code, r²SCAN single point (10 atoms, 432 k-points): 48 s on 4 vCPUs (Intel Xeon).", "Together these used 15 vCPU-minutes."]}}